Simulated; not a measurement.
{"material": "PtSi on InGaAs₂(110)", "family": "semiconductors under one contact", "design": {"semiconductor": "InGaAs2", "face": "(110)", "contact": "PtSi"}, "name": "PtSi on InGaAs₂(110)", "semiconductor": "InGaAs2", "semiconductor_face": "(110)", "contact": "PtSi", "contact_structure": "MnP type", "contact_space_group": "Pnma", "spin": "none, so any magnetic order is left out", "terminating_element": null, "segregated_element": null, "method": "Periodic cells of alternating semiconductor and contact, each with two interfaces and its own orientation of the contact, which takes the strain. The learned potential PET-MAD chose each cell's endings and arrangement. Our DFT code then relaxed all but the semiconductor's middle in r²SCAN (PAW, 480 eV). A barrier joins r²SCAN's Fermi level to the bulk's HSE06 band edges through the electrostatic potential in that middle, with spin–orbit coupling in the valence edge. It and the interface energy are means of the cell's two interfaces. The interface energy is against the bulk semiconductor and the strained contact, whose strain energy is the learned potential's, at the chemical potentials given, which are in the middle of any range that is left free, and against the pure element for any added atoms. That with no reservoir has each cell at the potentials that favour it least, of those that the two crystals allow with the difference between the two mixed elements held as given. A relaxation has settled once its forces are under 0.12 eV/Å and the next step promises under 0.03 eV, or once they are under 0.35 eV/Å and two steps have gained under 0.03 eV.", "check_against_measurements": {"summary": "The calculated electron barriers were compared with 84 published values, for cleanly laid metals and a few silicides on 16 semiconductors, and their difference between two semiconductors under one contact was 0.42 eV off (root mean square), or 0.38 eV without two partly finished cases. Diamond, SiC, GaN and ZnO were then set aside, as their barriers had been 0.6 to 1.2 eV off in separate checks of changing the contact, and on the other eleven it was 0.30 eV off, against 0.58 eV for predicting none, with barriers that were 0.16 eV too low on average, and nearly 0.4 eV on ZnS, ZnTe and CdTe. The difference between two contacts on one III–V crystal was worse than predicting none, and so was that between two nitrides or other such compounds on Si or Ge. On Ge, counting a later comparison, six of the seven contacts that were calculated under 0.35 eV measure 0.49 to 0.60. The ordered alloys, InAs, GaSb, AlSb, AlP, BP, BAs, BeTe, CdSe, the polar faces of CdS, compound contacts on any of these but Si and Ge, hole barriers, interface energies and the effect of changing the face are unchecked.", "properties": {"electron barrier": {"bar": "missed, with an error in a change of 0.42 eV, against a bar of 0.40 and 1.50 for predicting no change, once two partly finished cases are counted", "least_change_taken_as_resolved": "0.45 eV"}}, "failed": {"a barrier's change between two contacts on one III–V crystal": "an error in a change of 0.22 eV, against a bar of 0.40 and 0.17 for predicting no change", "a barrier's change between two nitrides or other such compounds on Si or Ge": "an error in a change of 0.36 eV, against a bar of 0.40 and 0.26 for predicting no change"}}, "notes": ["arsenic's chemical potential is against its layers as r²SCAN relaxed them, which lie much further apart than in grey arsenic", "every interface is clean and at 0 K; the search lets the outer 3 to 4 Å of each crystal mix, which for a reactive metal can take up most or all of the contact, as that may be only 11 Å thick", "the search is short and can miss the lowest arrangement, and the barriers have no image lowering or band bending", "the k-mesh is shifted to leave out the zone's centre, so states at a band's very edge aren't sampled; a negative barrier means that the Fermi level lies in the band, and its size is rough", "VASP supplied the band edges' small steps from the k-mesh to the true extrema, and the spin–orbit shift", "the two mixed elements' chemical potentials differ as the energies of formation of InAs and GaAs do, or as nearly as the contact allows", "InGaAs₂ is an ordered crystal, which stands for the alloy with equal parts"], "caution": "Some of these results are doubtful; see the notes after them.", "electron_barrier_eV": -0.05, "hole_barrier_eV": 0.56, "hse06_band_gap_eV": 0.52, "interface_energy_J_per_m2": 0.76, "interface_energy_with_no_reservoir_J_per_m2": 1.12, "values_are": "means over the cells", "cells_without_a_result": 0, "barrier_standard_error_eV": 0.07, "barrier_standard_error_is": "from the 0.14 eV by which such a contact's cells usually scatter", "chemical_potentials_against_the_elements_eV": {"In": -0.36, "Ga": -0.49, "As": -0.36, "Pt": -0.69, "Si": -0.69}, "cells": [{"contact_face": "(010)", "contact_strains_percent": [-0.4, -1.3], "area_angstrom2": 98.4, "formula": "As48Ga26In24Pt47Si43", "electron_barrier_eV": -0.14, "hole_barrier_eV": 0.66, "interface_energy_J_per_m2": 0.71, "rough_electron_barriers_at_the_semiconductors_upper_and_lower_faces_from_the_field_in_its_middle_eV": [-0.08, -0.2], "k_mesh": [4, 2, 1], "largest_force_eV_per_angstrom": 0.096, "relaxation_settled": true, "thickest_mixed_layer_angstrom": 0.0, "contact_atoms": 90, "contact_atoms_over_3.6_angstrom_from_the_semiconductors": 64, "structure_from_the_learned_potential": {"lattice_angstrom": [[0.0, 5.92, 0.0], [-16.617, 0.0, 0.0], [-4.824, -0.248, 39.503]], "species": ["Pt", "Pt", "Pt", "Si", "Si", "Si", "Si", "Pt", "Si", "Si", "Pt", "Pt", "Pt", "Pt", "Pt", "Pt", "Pt", "Si", "Pt", "Si", "Si", "Si", "Ga", "As", "Ga", "Ga", "Ga", "As", "As", "As", "Ga", "As", "As", "In", "As", "In", "As", "In", "In", "Ga", "Ga", "Ga", "Ga", "As", "As", "As", "As", "As", "In", "As", "In", "As", "In", "As", "In", "Ga", "As", "Ga", "As", "Ga", "As", "Ga", "As", "As", "In", "As", "In", "As", "In", "As", "In", "Ga", "As", "Ga", "As", "Ga", "As", "Ga", "As", "As", "In", "As", "In", "As", "In", "As", "In", "Ga", "As", "Ga", "As", "Ga", "As", "Ga", "As", "As", "As", "As", "As", "In", "In", "In", "In", "Ga", "Ga", "As", "Ga", "Ga", "As", "As", "As", "In", "As", "As", "As", "In", "In", "As", "In", "Ga", "Pt", "Si", "Si", "Si", "Pt", "Pt", "Pt", "Pt", "Si", "Pt", "Si", "Si", "Si", "Si", "Si", "Pt", "Pt", "Pt", "Pt", "Pt", "Pt", "Pt", "Pt", "Si", "Si", "Si", "Si", "Si", "Si", "Pt", "Pt", "Pt", "Si", "Si", "Si", "Pt", "Pt", "Pt", "Pt", "Pt", "Pt", "Si", "Si", "Si", "Pt", "Pt", "Pt", "Si", "Si", "Si", "Si", "Si", "Si", "Pt", "Pt", "Pt", "Si", "Si", "Si", "Pt", "Pt", "Pt", "Pt", "Pt", "Pt", "Si", "Si", "Si"], "cartesian_positions_angstrom": [[-9.719, 1.486, -15.414], [-6.971, 2.131, -15.356], [-15.294, 1.472, -15.357], [-0.455, 5.745, -15.278], [-11.417, 5.742, -15.202], [-3.213, 3.704, -15.173], [-14.319, 3.737, -15.236], [-1.445, 2.079, -15.177], [-8.823, 3.734, -15.149], [-6.133, 5.783, -15.135], [-12.524, 2.05, -15.077], [-4.267, 1.475, -15.057], [-12.635, 4.468, -13.581], [-4.389, 4.955, -13.548], [-1.5, 4.453, -13.552], [-7.191, 4.409, -13.565], [-15.4, 5.072, -13.594], [-2.568, 0.703, -13.482], [-9.85, 5.064, -13.446], [-16.282, 2.833, -13.493], [-13.57, 0.771, -13.34], [-5.47, 2.793, -13.375], [-10.74, 2.728, -13.333], [-15.233, 1.515, -11.762], [-7.995, 5.86, -11.682], [-11.93, 5.656, -11.517], [-0.412, 5.616, -11.458], [-10.11, 1.331, -11.466], [-6.071, 1.531, -11.414], [-2.25, 1.322, -11.243], [-4.26, 5.795, -11.183], [-8.283, 4.671, -9.418], [-12.431, 4.501, -9.412], [-14.547, 2.92, -9.486], [-16.594, 4.535, -9.307], [-10.282, 2.973, -9.35], [-4.224, 4.516, -9.153], [-6.315, 2.992, -9.269], [-2.098, 3.052, -9.252], [-12.451, 5.897, -7.293], [-8.314, 5.907, -7.264], [-16.597, 5.936, -7.248], [-4.167, 5.968, -7.193], [-14.513, 1.372, -7.351], [-10.381, 1.358, -7.29], [-2.066, 1.353, -7.274], [-6.26, 1.357, -7.251], [-12.462, 4.557, -5.193], [-14.54, 2.96, -5.193], [-8.308, 4.557, -5.193], [-10.385, 2.96, -5.193], [-4.154, 4.557, -5.193], [-6.231, 2.96, -5.193], [-16.617, 4.557, -5.193], [-2.077, 2.96, -5.193], [-12.462, 0.0, -3.116], [-14.54, 1.363, -3.116], [-8.308, 0.0, -3.116], [-10.385, 1.363, -3.116], [-4.154, 0.0, -3.116], [-6.231, 1.363, -3.116], [-16.617, 0.0, -3.116], [-2.077, 1.363, -3.116], [-12.462, 4.557, -1.038], [-14.54, 2.96, -1.038], [-8.308, 4.557, -1.038], [-10.385, 2.96, -1.038], [-4.154, 4.557, -1.038], [-6.231, 2.96, -1.038], [-16.617, 4.557, -1.038], [-2.077, 2.96, -1.038], [-12.462, 0.0, 1.038], [-14.54, 1.363, 1.038], [-8.308, 0.0, 1.038], [-10.385, 1.363, 1.038], [-4.154, 0.0, 1.038], [-6.231, 1.363, 1.038], [-16.617, 0.0, 1.038], [-2.077, 1.363, 1.038], [-12.462, 4.557, 3.116], [-14.54, 2.96, 3.116], [-8.308, 4.557, 3.116], [-10.385, 2.96, 3.116], [-4.154, 4.557, 3.116], [-6.231, 2.96, 3.116], [-16.617, 4.557, 3.116], [-2.077, 2.96, 3.116], [-12.462, 0.0, 5.193], [-14.54, 1.363, 5.193], [-8.308, 0.0, 5.193], [-10.385, 1.363, 5.193], [-4.154, 0.0, 5.193], [-6.231, 1.363, 5.193], [-16.617, 0.0, 5.193], [-2.077, 1.363, 5.193], [-8.341, 4.52, 7.25], [-4.125, 4.566, 7.268], [-12.489, 4.533, 7.256], [-16.609, 4.577, 7.295], [-6.225, 3.02, 7.199], [-10.429, 2.938, 7.27], [-2.043, 2.956, 7.292], [-14.562, 2.92, 7.325], [-4.141, 6.032, 9.261], [-8.33, 5.873, 9.296], [-6.29, 1.346, 9.207], [-12.453, 5.837, 9.347], [-0.01, 5.95, 9.38], [-10.388, 1.319, 9.338], [-2.084, 1.456, 9.452], [-14.502, 1.344, 9.454], [-6.16, 2.915, 11.246], [-4.279, 4.723, 11.354], [-0.046, 4.412, 11.391], [-12.415, 4.487, 11.44], [-10.352, 2.816, 11.493], [-14.524, 2.827, 11.67], [-8.604, 4.984, 11.706], [-2.294, 2.92, 11.705], [-11.341, 5.778, 13.255], [-9.203, 1.163, 13.396], [-5.117, 5.635, 13.417], [-16.362, 5.536, 13.456], [-8.023, 3.389, 13.448], [-3.361, 1.284, 13.59], [-0.631, 1.817, 13.615], [-14.517, 1.12, 13.674], [-6.19, 1.844, 13.664], [-10.121, 2.485, 15.15], [-6.308, 4.258, 15.076], [-4.424, 2.61, 15.173], [-15.556, 2.556, 15.19], [-1.758, 0.524, 15.184], [-12.85, 0.49, 15.166], [-7.435, 0.525, 15.159], [-9.116, 4.76, 15.26], [-0.784, 4.227, 15.283], [-14.685, 4.771, 15.318], [-3.583, 4.86, 15.339], [-11.876, 4.191, 15.334], [-3.535, 1.251, 17.09], [-9.051, 1.192, 17.095], [-14.606, 1.223, 17.103], [-8.108, 3.505, 17.03], [-13.6, 3.498, 17.01], [-2.518, 3.519, 17.018], [-5.324, 5.519, 16.969], [-10.81, 5.478, 17.023], [-16.364, 5.491, 17.062], [-6.301, 1.901, 16.866], [-11.825, 1.817, 16.883], [-0.754, 1.865, 17.001], [-4.526, 2.559, 18.829], [-10.015, 2.52, 18.88], [-15.57, 2.539, 18.864], [-6.288, 4.182, 18.752], [-11.8, 4.133, 18.772], [-0.732, 4.159, 18.866], [-9.038, 4.843, 18.934], [-14.565, 4.83, 18.861], [-3.512, 4.846, 18.833], [-7.253, 0.573, 18.777], [-12.777, 0.542, 18.783], [-1.719, 0.554, 18.83], [-3.536, 1.205, 20.603], [-9.067, 1.203, 20.763], [-14.604, 1.186, 20.656], [-8.096, 3.517, 20.723], [-13.601, 3.491, 20.647], [-2.536, 3.498, 20.627], [-5.327, 5.494, 20.62], [-10.831, 5.486, 20.636], [-16.393, 5.477, 20.685], [-6.309, 1.891, 20.586], [-11.83, 1.872, 20.589], [-0.762, 1.875, 20.675], [-4.495, 2.542, 22.4], [-10.049, 2.527, 22.529], [-15.59, 2.53, 22.435], [-6.282, 4.145, 22.436], [-11.815, 4.2, 22.403], [-0.728, 4.146, 22.548], [-9.056, 4.83, 22.613], [-14.58, 4.803, 22.45], [-3.492, 4.842, 22.401], [-7.271, 0.558, 22.473], [-12.796, 0.546, 22.439], [-1.68, 0.548, 22.512]]}, "structure_relaxed_in_r2scan": {"lattice_angstrom": [[0.0, 5.92, 0.0], [-16.617, 0.0, 0.0], [-4.8, -0.239, 39.485]], "species": ["Pt", "Pt", "Pt", "Si", "Si", "Si", "Si", "Pt", "Si", "Si", "Pt", "Pt", "Pt", "Pt", "Pt", "Pt", "Pt", "Si", "Pt", "Si", "Si", "Si", "Ga", "As", "Ga", "Ga", "Ga", "As", "As", "As", "Ga", "As", "As", "In", "As", "In", "As", "In", "In", "Ga", "Ga", "Ga", "Ga", "As", "As", "As", "As", "As", "In", "As", "In", "As", "In", "As", "In", "Ga", "As", "Ga", "As", "Ga", "As", "Ga", "As", "As", "In", "As", "In", "As", "In", "As", "In", "Ga", "As", "Ga", "As", "Ga", "As", "Ga", "As", "As", "In", "As", "In", "As", "In", "As", "In", "Ga", "As", "Ga", "As", "Ga", "As", "Ga", "As", "As", "As", "As", "As", "In", "In", "In", "In", "Ga", "Ga", "As", "Ga", "Ga", "As", "As", "As", "In", "As", "As", "As", "In", "In", "As", "In", "Ga", "Pt", "Si", "Si", "Si", "Pt", "Pt", "Pt", "Pt", "Si", "Pt", "Si", "Si", "Si", "Si", "Si", "Pt", "Pt", "Pt", "Pt", "Pt", "Pt", "Pt", "Pt", "Si", "Si", "Si", "Si", "Si", "Si", "Pt", "Pt", "Pt", "Si", "Si", "Si", "Pt", "Pt", "Pt", "Pt", "Pt", "Pt", "Si", "Si", "Si", "Pt", "Pt", "Pt", "Si", "Si", "Si", "Si", "Si", "Si", "Pt", "Pt", "Pt", "Si", "Si", "Si", "Pt", "Pt", "Pt", "Pt", "Pt", "Pt", "Si", "Si", "Si"], "cartesian_positions_angstrom": [[-9.747, 1.453, -15.379], [-6.993, 2.087, -15.321], [-15.344, 1.44, -15.336], [-0.502, 5.724, -15.285], [-11.485, 5.736, -15.211], [-3.244, 3.684, -15.126], [-14.338, 3.704, -15.273], [-1.488, 2.065, -15.17], [-8.842, 3.683, -15.141], [-6.119, 5.75, -15.157], [-12.549, 2.078, -15.098], [-4.281, 1.463, -15.043], [-12.673, 4.501, -13.554], [-4.408, 4.935, -13.502], [-1.506, 4.439, -13.552], [-7.211, 4.404, -13.592], [-15.415, 5.034, -13.662], [-2.59, 0.676, -13.46], [-9.87, 5.068, -13.466], [-16.291, 2.824, -13.477], [-13.677, 0.787, -13.41], [-5.497, 2.779, -13.362], [-10.795, 2.739, -13.347], [-15.21, 1.559, -11.74], [-7.999, 5.885, -11.747], [-11.834, 5.574, -11.513], [-0.347, 5.617, -11.48], [-10.139, 1.376, -11.48], [-6.073, 1.527, -11.399], [-2.232, 1.256, -11.213], [-4.259, 5.799, -11.147], [-8.263, 4.706, -9.438], [-12.417, 4.504, -9.386], [-14.536, 2.919, -9.489], [-16.567, 4.552, -9.305], [-10.25, 2.993, -9.339], [-4.212, 4.497, -9.133], [-6.317, 2.999, -9.275], [-2.07, 3.057, -9.311], [-12.442, 5.915, -7.289], [-8.297, 5.903, -7.271], [-16.596, 5.943, -7.254], [-4.15, 5.971, -7.199], [-14.509, 1.379, -7.336], [-10.36, 1.364, -7.287], [-2.058, 1.376, -7.286], [-6.251, 1.359, -7.249], [-12.462, 4.557, -5.193], [-14.54, 2.96, -5.193], [-8.308, 4.557, -5.193], [-10.385, 2.96, -5.193], [-4.154, 4.557, -5.193], [-6.231, 2.96, -5.193], [-16.617, 4.557, -5.193], [-2.077, 2.96, -5.193], [-12.462, 0.0, -3.116], [-14.54, 1.363, -3.116], [-8.308, 0.0, -3.116], [-10.385, 1.363, -3.116], [-4.154, 0.0, -3.116], [-6.231, 1.363, -3.116], [-16.617, 0.0, -3.116], [-2.077, 1.363, -3.116], [-12.462, 4.557, -1.038], [-14.54, 2.96, -1.038], [-8.308, 4.557, -1.038], [-10.385, 2.96, -1.038], [-4.154, 4.557, -1.038], [-6.231, 2.96, -1.038], [-16.617, 4.557, -1.038], [-2.077, 2.96, -1.038], [-12.462, 0.0, 1.038], [-14.54, 1.363, 1.038], [-8.308, 0.0, 1.038], [-10.385, 1.363, 1.038], [-4.154, 0.0, 1.038], [-6.231, 1.363, 1.038], [-16.617, 0.0, 1.038], [-2.077, 1.363, 1.038], [-12.462, 4.557, 3.116], [-14.54, 2.96, 3.116], [-8.308, 4.557, 3.116], [-10.385, 2.96, 3.116], [-4.154, 4.557, 3.116], [-6.231, 2.96, 3.116], [-16.617, 4.557, 3.116], [-2.077, 2.96, 3.116], [-12.462, 0.0, 5.193], [-14.54, 1.363, 5.193], [-8.308, 0.0, 5.193], [-10.385, 1.363, 5.193], [-4.154, 0.0, 5.193], [-6.231, 1.363, 5.193], [-16.617, 0.0, 5.193], [-2.077, 1.363, 5.193], [-8.33, 4.537, 7.235], [-4.115, 4.576, 7.265], [-12.485, 4.544, 7.262], [-16.597, 4.587, 7.302], [-6.216, 3.029, 7.194], [-10.412, 2.954, 7.268], [-2.035, 2.961, 7.3], [-14.552, 2.912, 7.348], [-4.137, 6.053, 9.259], [-8.302, 5.866, 9.309], [-6.276, 1.368, 9.196], [-12.427, 5.864, 9.362], [0.002, 5.949, 9.407], [-10.352, 1.335, 9.319], [-2.074, 1.458, 9.452], [-14.495, 1.356, 9.492], [-6.122, 2.934, 11.236], [-4.257, 4.756, 11.357], [-0.061, 4.389, 11.398], [-12.374, 4.502, 11.444], [-10.325, 2.823, 11.488], [-14.478, 2.882, 11.734], [-8.621, 5.03, 11.674], [-2.316, 2.915, 11.728], [-11.334, 5.833, 13.252], [-9.18, 1.186, 13.392], [-5.135, 5.625, 13.425], [-16.36, 5.5, 13.45], [-8.016, 3.405, 13.367], [-3.375, 1.286, 13.606], [-0.636, 1.774, 13.617], [-14.521, 1.097, 13.65], [-6.233, 1.807, 13.614], [-10.101, 2.472, 15.145], [-6.324, 4.222, 15.085], [-4.485, 2.588, 15.161], [-15.532, 2.529, 15.185], [-1.764, 0.449, 15.157], [-12.871, 0.457, 15.14], [-7.402, 0.508, 15.17], [-9.096, 4.74, 15.201], [-0.793, 4.178, 15.265], [-14.676, 4.746, 15.29], [-3.603, 4.827, 15.308], [-11.859, 4.168, 15.298], [-3.561, 1.244, 17.065], [-9.068, 1.182, 17.095], [-14.631, 1.21, 17.123], [-8.098, 3.511, 17.005], [-13.609, 3.488, 16.999], [-2.527, 3.496, 16.986], [-5.34, 5.498, 16.951], [-10.796, 5.455, 16.959], [-16.342, 5.444, 17.015], [-6.317, 1.88, 16.921], [-11.834, 1.782, 16.833], [-0.78, 1.802, 16.906], [-4.532, 2.544, 18.819], [-10.012, 2.501, 18.877], [-15.565, 2.506, 18.889], [-6.275, 4.185, 18.748], [-11.789, 4.117, 18.68], [-0.724, 4.126, 18.786], [-9.028, 4.814, 18.929], [-14.558, 4.81, 18.912], [-3.492, 4.828, 18.812], [-7.273, 0.571, 18.785], [-12.783, 0.517, 18.735], [-1.714, 0.546, 18.776], [-3.538, 1.205, 20.585], [-9.075, 1.192, 20.765], [-14.612, 1.174, 20.73], [-8.092, 3.52, 20.738], [-13.582, 3.476, 20.662], [-2.514, 3.493, 20.595], [-5.314, 5.48, 20.598], [-10.834, 5.459, 20.568], [-16.381, 5.44, 20.635], [-6.317, 1.873, 20.594], [-11.84, 1.84, 20.508], [-0.763, 1.843, 20.614], [-4.509, 2.521, 22.39], [-10.062, 2.5, 22.533], [-15.598, 2.512, 22.461], [-6.268, 4.157, 22.396], [-11.785, 4.185, 22.339], [-0.696, 4.16, 22.497], [-9.038, 4.806, 22.649], [-14.54, 4.767, 22.492], [-3.474, 4.815, 22.365], [-7.278, 0.557, 22.477], [-12.772, 0.543, 22.419], [-1.704, 0.564, 22.487]]}}, {"contact_face": "(110)", "contact_strains_percent": [-0.4, -6.7], "area_angstrom2": 73.8, "formula": "As39Ga18In21Pt37Si31", "electron_barrier_eV": -0.11, "hole_barrier_eV": 0.63, "interface_energy_J_per_m2": 0.57, "k_mesh": [4, 2, 1], "largest_force_eV_per_angstrom": 0.079, "relaxation_settled": true, "thickest_mixed_layer_angstrom": 0.0, "contact_atoms": 68, "contact_atoms_over_3.6_angstrom_from_the_semiconductors": 44, "structure_from_the_learned_potential": {"lattice_angstrom": [[0.0, 5.92, 0.0], [-12.462, 0.0, 0.0], [3.088, 2.727, 40.934]], "species": ["Pt", "Pt", "Pt", "Pt", "Si", "Si", "Si", "Si", "Pt", "Pt", "Pt", "Pt", "Si", "Si", "Si", "Pt", "Pt", "Pt", "Pt", "As", "In", "As", "In", "As", "In", "Ga", "Ga", "As", "As", "Ga", "As", "As", "As", "As", "In", "In", "In", "Ga", "Ga", "Ga", "As", "As", "As", "As", "In", "As", "In", "As", "In", "Ga", "As", "Ga", "As", "Ga", "As", "As", "In", "As", "In", "As", "In", "Ga", "As", "Ga", "As", "Ga", "As", "As", "In", "As", "In", "As", "In", "Ga", "As", "Ga", "As", "Ga", "As", "As", "As", "As", "In", "In", "In", "Ga", "As", "As", "Ga", "Ga", "As", "As", "In", "In", "As", "In", "As", "Pt", "Pt", "Pt", "Pt", "Pt", "Si", "Si", "Si", "Si", "Pt", "Pt", "Pt", "Pt", "Si", "Si", "Si", "Si", "Pt", "Pt", "Pt", "Pt", "Si", "Si", "Si", "Si", "Pt", "Pt", "Pt", "Pt", "Si", "Si", "Si", "Si", "Pt", "Pt", "Pt", "Pt", "Si", "Si", "Si", "Si", "Pt", "Pt", "Pt", "Pt", "Si", "Si", "Si", "Si"], "cartesian_positions_angstrom": [[-9.453, 0.357, -18.208], [-0.111, 3.452, -18.247], [-3.171, 0.369, -18.126], [-6.354, 3.399, -18.159], [-3.97, 3.988, -17.54], [-10.297, 4.079, -17.502], [-1.516, 4.967, -16.982], [-7.856, 4.966, -16.942], [-5.496, 5.655, -16.675], [-11.744, 5.851, -16.678], [-8.614, 2.74, -16.608], [-2.194, 2.682, -16.584], [-6.258, 2.007, -16.118], [-12.272, 2.161, -15.988], [-3.788, 1.085, -15.577], [-7.789, 0.525, -15.092], [-4.512, 3.297, -15.095], [-1.421, 0.474, -15.027], [-10.784, 3.729, -15.032], [-3.614, 5.308, -13.868], [-9.686, 1.771, -13.81], [-0.125, 4.738, -13.658], [-2.014, 2.886, -13.643], [-8.596, 4.649, -13.548], [-6.559, 2.94, -13.456], [-4.106, 6.076, -11.458], [-12.456, 5.924, -11.44], [-6.317, 1.276, -11.451], [-2.033, 1.484, -11.408], [-8.394, 5.734, -11.306], [-10.365, 1.291, -11.354], [-4.166, 4.585, -9.436], [-0.008, 4.595, -9.344], [-8.27, 4.473, -9.244], [-6.192, 2.901, -9.379], [-10.406, 2.998, -9.34], [-2.077, 3.023, -9.303], [-4.159, 5.904, -7.289], [-12.458, 5.937, -7.254], [-8.302, 5.929, -7.245], [-2.087, 1.366, -7.277], [-10.385, 1.368, -7.282], [-6.214, 1.358, -7.268], [-8.308, 4.557, -5.193], [-10.385, 2.96, -5.193], [-4.154, 4.557, -5.193], [-6.231, 2.96, -5.193], [-12.462, 4.557, -5.193], [-2.077, 2.96, -5.193], [-8.308, 0.0, -3.116], [-10.385, 1.363, -3.116], [-4.154, 0.0, -3.116], [-6.231, 1.363, -3.116], [-12.462, 0.0, -3.116], [-2.077, 1.363, -3.116], [-8.308, 4.557, -1.038], [-10.385, 2.96, -1.038], [-4.154, 4.557, -1.038], [-6.231, 2.96, -1.038], [-12.462, 4.557, -1.038], [-2.077, 2.96, -1.038], [-8.308, 0.0, 1.038], [-10.385, 1.363, 1.038], [-4.154, 0.0, 1.038], [-6.231, 1.363, 1.038], [-12.462, 0.0, 1.038], [-2.077, 1.363, 1.038], [-8.308, 4.557, 3.116], [-10.385, 2.96, 3.116], [-4.154, 4.557, 3.116], [-6.231, 2.96, 3.116], [-12.462, 4.557, 3.116], [-2.077, 2.96, 3.116], [-8.308, 0.0, 5.193], [-10.385, 1.363, 5.193], [-4.154, 0.0, 5.193], [-6.231, 1.363, 5.193], [-12.462, 0.0, 5.193], [-2.077, 1.363, 5.193], [-8.302, 4.445, 7.144], [-4.121, 4.577, 7.319], [-0.047, 4.604, 7.349], [-10.472, 2.998, 7.229], [-6.156, 2.952, 7.267], [-2.076, 2.949, 7.291], [-8.327, 5.892, 9.057], [-10.39, 1.335, 9.239], [-6.219, 1.264, 9.286], [-0.044, 5.969, 9.463], [-4.087, 5.846, 9.469], [-2.084, 1.441, 9.458], [-8.522, 4.845, 11.254], [-6.862, 2.511, 11.461], [-9.92, 2.504, 11.491], [-3.77, 4.771, 11.829], [-1.949, 2.686, 11.828], [-0.222, 5.093, 11.936], [-6.202, 5.26, 12.083], [-8.47, 0.566, 13.113], [-11.745, 3.118, 13.258], [-2.25, 6.194, 13.27], [-5.242, 3.169, 13.475], [-12.377, 0.871, 13.7], [-6.123, 0.927, 13.83], [-9.996, 1.9, 14.309], [-3.698, 1.772, 14.405], [-10.696, 5.494, 14.852], [-1.42, 2.433, 14.905], [-7.602, 2.542, 14.917], [-4.444, 5.472, 15.027], [-8.358, 4.823, 14.998], [-2.131, 4.718, 15.225], [-12.161, 3.815, 15.793], [-5.963, 3.834, 15.961], [-9.832, 3.253, 16.377], [-6.795, 6.117, 16.394], [-3.602, 3.176, 16.472], [-0.52, 6.062, 16.437], [-4.395, 0.866, 17.015], [-10.601, 0.887, 16.866], [-8.19, 1.853, 17.433], [-1.939, 1.8, 17.497], [-5.843, 2.46, 18.017], [-12.073, 2.455, 17.897], [-2.744, 5.443, 18.125], [-8.993, 5.49, 18.08], [-6.66, 4.793, 18.477], [-0.398, 4.751, 18.483], [-4.204, 3.825, 19.123], [-10.447, 3.837, 19.028], [-8.09, 3.172, 19.538], [-1.83, 3.153, 19.573], [-5.033, 6.106, 19.652], [-11.268, 6.129, 19.642], [-2.649, 0.853, 20.166], [-8.895, 0.872, 20.13], [-6.469, 1.813, 20.683], [-0.231, 1.796, 20.738], [-4.111, 2.482, 21.148], [-10.358, 2.525, 21.08], [-1.0, 5.401, 21.291], [-7.241, 5.44, 21.257], [-4.945, 4.777, 21.777], [-11.149, 4.768, 21.724], [-2.472, 3.808, 22.277], [-8.707, 3.851, 22.255]]}, "structure_relaxed_in_r2scan": {"lattice_angstrom": [[0.0, 5.92, 0.0], [-12.462, 0.0, 0.0], [3.139, 2.751, 40.879]], "species": ["Pt", "Pt", "Pt", "Pt", "Si", "Si", "Si", "Si", "Pt", "Pt", "Pt", "Pt", "Si", "Si", "Si", "Pt", "Pt", "Pt", "Pt", "As", "In", "As", "In", "As", "In", "Ga", "Ga", "As", "As", "Ga", "As", "As", "As", "As", "In", "In", "In", "Ga", "Ga", "Ga", "As", "As", "As", "As", "In", "As", "In", "As", "In", "Ga", "As", "Ga", "As", "Ga", "As", "As", "In", "As", "In", "As", "In", "Ga", "As", "Ga", "As", "Ga", "As", "As", "In", "As", "In", "As", "In", "Ga", "As", "Ga", "As", "Ga", "As", "As", "As", "As", "In", "In", "In", "Ga", "As", "As", "Ga", "Ga", "As", "As", "In", "In", "As", "In", "As", "Pt", "Pt", "Pt", "Pt", "Pt", "Si", "Si", "Si", "Si", "Pt", "Pt", "Pt", "Pt", "Si", "Si", "Si", "Si", "Pt", "Pt", "Pt", "Pt", "Si", "Si", "Si", "Si", "Pt", "Pt", "Pt", "Pt", "Si", "Si", "Si", "Si", "Pt", "Pt", "Pt", "Pt", "Si", "Si", "Si", "Si", "Pt", "Pt", "Pt", "Pt", "Si", "Si", "Si", "Si"], "cartesian_positions_angstrom": [[-9.427, 0.351, -18.157], [-0.102, 3.404, -18.207], [-3.139, 0.379, -18.081], [-6.344, 3.358, -18.108], [-3.932, 3.972, -17.541], [-10.283, 4.077, -17.477], [-1.482, 4.961, -16.994], [-7.831, 4.934, -16.912], [-5.464, 5.647, -16.687], [-11.731, 5.844, -16.651], [-8.627, 2.727, -16.575], [-2.163, 2.697, -16.518], [-6.261, 1.976, -16.111], [-12.27, 2.131, -15.941], [-3.786, 1.075, -15.552], [-7.732, 0.481, -15.069], [-4.54, 3.275, -15.109], [-1.442, 0.433, -15.016], [-10.802, 3.7, -15.012], [-3.669, 5.293, -13.843], [-9.743, 1.65, -13.901], [-0.108, 4.747, -13.625], [-1.986, 2.896, -13.645], [-8.608, 4.636, -13.508], [-6.627, 2.876, -13.489], [-4.121, 6.094, -11.466], [-12.449, 5.928, -11.434], [-6.335, 1.292, -11.418], [-2.038, 1.476, -11.403], [-8.413, 5.758, -11.309], [-10.376, 1.324, -11.374], [-4.166, 4.598, -9.428], [-0.006, 4.606, -9.335], [-8.276, 4.495, -9.239], [-6.197, 2.923, -9.368], [-10.404, 3.01, -9.359], [-2.076, 3.029, -9.311], [-4.156, 5.911, -7.29], [-12.459, 5.946, -7.255], [-8.305, 5.939, -7.243], [-2.086, 1.372, -7.277], [-10.387, 1.378, -7.291], [-6.215, 1.362, -7.266], [-8.308, 4.557, -5.193], [-10.385, 2.96, -5.193], [-4.154, 4.557, -5.193], [-6.231, 2.96, -5.193], [-12.462, 4.557, -5.193], [-2.077, 2.96, -5.193], [-8.308, 0.0, -3.116], [-10.385, 1.363, -3.116], [-4.154, 0.0, -3.116], [-6.231, 1.363, -3.116], [-12.462, 0.0, -3.116], [-2.077, 1.363, -3.116], [-8.308, 4.557, -1.038], [-10.385, 2.96, -1.038], [-4.154, 4.557, -1.038], [-6.231, 2.96, -1.038], [-12.462, 4.557, -1.038], [-2.077, 2.96, -1.038], [-8.308, 0.0, 1.038], [-10.385, 1.363, 1.038], [-4.154, 0.0, 1.038], [-6.231, 1.363, 1.038], [-12.462, 0.0, 1.038], [-2.077, 1.363, 1.038], [-8.308, 4.557, 3.116], [-10.385, 2.96, 3.116], [-4.154, 4.557, 3.116], [-6.231, 2.96, 3.116], [-12.462, 4.557, 3.116], [-2.077, 2.96, 3.116], [-8.308, 0.0, 5.193], [-10.385, 1.363, 5.193], [-4.154, 0.0, 5.193], [-6.231, 1.363, 5.193], [-12.462, 0.0, 5.193], [-2.077, 1.363, 5.193], [-8.318, 4.46, 7.152], [-4.116, 4.578, 7.296], [-0.032, 4.623, 7.35], [-10.473, 2.99, 7.245], [-6.177, 2.97, 7.27], [-2.051, 2.961, 7.283], [-8.332, 5.88, 9.103], [-10.392, 1.328, 9.255], [-6.226, 1.254, 9.249], [-0.036, 5.951, 9.518], [-4.053, 5.897, 9.416], [-2.049, 1.473, 9.445], [-8.54, 4.78, 11.285], [-6.818, 2.487, 11.453], [-9.89, 2.438, 11.54], [-3.828, 4.917, 11.729], [-2.235, 2.733, 11.834], [-0.272, 4.955, 11.903], [-6.22, 5.185, 12.122], [-8.496, 0.468, 13.173], [-11.699, 3.092, 13.32], [-2.228, 6.211, 13.212], [-5.267, 3.113, 13.546], [-12.412, 0.864, 13.664], [-6.135, 0.889, 13.85], [-10.007, 1.847, 14.32], [-3.703, 1.712, 14.404], [-10.735, 5.494, 14.874], [-1.456, 2.444, 14.87], [-7.685, 2.48, 14.938], [-4.466, 5.434, 15.067], [-8.402, 4.77, 15.066], [-2.175, 4.713, 15.201], [-12.223, 3.813, 15.805], [-5.991, 3.787, 15.918], [-9.892, 3.205, 16.388], [-6.831, 6.079, 16.41], [-3.607, 3.147, 16.502], [-0.565, 6.08, 16.406], [-4.428, 0.84, 17.04], [-10.657, 0.866, 16.911], [-8.201, 1.863, 17.438], [-1.952, 1.815, 17.53], [-5.866, 2.47, 18.0], [-12.099, 2.484, 17.908], [-2.74, 5.444, 18.118], [-9.002, 5.477, 18.036], [-6.662, 4.796, 18.486], [-0.413, 4.777, 18.468], [-4.182, 3.791, 19.094], [-10.425, 3.815, 19.026], [-8.062, 3.174, 19.561], [-1.79, 3.169, 19.618], [-5.021, 6.104, 19.614], [-11.249, 6.142, 19.559], [-2.633, 0.841, 20.156], [-8.873, 0.857, 20.115], [-6.414, 1.831, 20.675], [-0.167, 1.814, 20.715], [-4.062, 2.474, 21.148], [-10.304, 2.516, 21.103], [-0.946, 5.435, 21.258], [-7.191, 5.468, 21.235], [-4.891, 4.792, 21.746], [-11.098, 4.799, 21.659], [-2.394, 3.808, 22.205], [-8.622, 3.847, 22.215]]}}, {"contact_face": "(010)", "contact_strains_percent": [5.5, 4.8], "area_angstrom2": 73.8, "formula": "As36Ga18In19Pt32Si29", "electron_barrier_eV": 0.1, "hole_barrier_eV": 0.42, "interface_energy_J_per_m2": 0.82, "k_mesh": [4, 2, 1], "largest_force_eV_per_angstrom": 0.115, "relaxation_settled": true, "thickest_mixed_layer_angstrom": 0.0, "contact_atoms": 61, "contact_atoms_over_3.6_angstrom_from_the_semiconductors": 39, "structure_from_the_learned_potential": {"lattice_angstrom": [[0.0, 5.92, 0.0], [-12.462, 0.0, 0.0], [5.562, 1.661, 38.42]], "species": ["Pt", "Pt", "Si", "Pt", "Si", "Si", "Si", "Pt", "Pt", "Pt", "Pt", "Si", "Si", "Pt", "Si", "As", "Ga", "Ga", "As", "As", "Ga", "In", "As", "As", "As", "In", "In", "Ga", "Ga", "Ga", "As", "As", "As", "As", "In", "As", "In", "As", "In", "Ga", "As", "Ga", "As", "Ga", "As", "As", "In", "As", "In", "As", "In", "Ga", "As", "Ga", "As", "Ga", "As", "As", "In", "As", "In", "As", "In", "Ga", "As", "Ga", "As", "Ga", "As", "As", "As", "As", "In", "In", "In", "Ga", "Ga", "As", "Ga", "As", "As", "In", "As", "As", "As", "In", "In", "In", "Pt", "Si", "Pt", "Si", "Pt", "Pt", "Pt", "Si", "Si", "Pt", "Si", "Si", "Pt", "Pt", "Pt", "Pt", "Si", "Si", "Si", "Si", "Pt", "Pt", "Si", "Si", "Pt", "Pt", "Pt", "Pt", "Si", "Si", "Pt", "Pt", "Si", "Si", "Si", "Si", "Pt", "Pt", "Si", "Si", "Pt", "Pt", "Pt", "Pt", "Si", "Si"], "cartesian_positions_angstrom": [[-5.806, 1.385, -15.311], [-5.161, 4.255, -15.193], [-3.647, 0.31, -15.038], [-11.492, 4.459, -15.072], [-1.21, 3.386, -15.004], [-9.664, 0.367, -14.926], [-7.37, 3.284, -14.863], [-11.924, 1.498, -14.879], [-2.079, 1.577, -13.728], [-9.063, 4.351, -13.637], [-2.868, 4.506, -13.582], [-4.358, 2.573, -13.516], [-0.587, 5.505, -13.423], [-8.036, 1.328, -13.414], [-10.289, 2.381, -13.306], [-5.875, 1.467, -11.981], [-3.959, 5.636, -11.554], [-8.823, 5.585, -11.549], [-2.125, 1.348, -11.25], [-10.579, 1.388, -11.181], [-0.104, 5.897, -11.112], [-6.172, 2.824, -9.632], [-8.192, 4.557, -9.399], [-4.236, 4.56, -9.342], [-12.44, 4.516, -9.155], [-2.129, 3.066, -9.29], [-10.297, 3.047, -9.194], [-8.25, 5.91, -7.28], [-4.2, 5.926, -7.269], [-0.018, 5.971, -7.2], [-6.237, 1.416, -7.364], [-2.11, 1.366, -7.277], [-10.348, 1.33, -7.236], [-8.308, 4.557, -5.193], [-10.385, 2.96, -5.193], [-4.154, 4.557, -5.193], [-6.231, 2.96, -5.193], [-12.462, 4.557, -5.193], [-2.077, 2.96, -5.193], [-8.308, 0.0, -3.116], [-10.385, 1.363, -3.116], [-4.154, 0.0, -3.116], [-6.231, 1.363, -3.116], [-12.462, 0.0, -3.116], [-2.077, 1.363, -3.116], [-8.308, 4.557, -1.038], [-10.385, 2.96, -1.038], [-4.154, 4.557, -1.038], [-6.231, 2.96, -1.038], [-12.462, 4.557, -1.038], [-2.077, 2.96, -1.038], [-8.308, 0.0, 1.038], [-10.385, 1.363, 1.038], [-4.154, 0.0, 1.038], [-6.231, 1.363, 1.038], [-12.462, 0.0, 1.038], [-2.077, 1.363, 1.038], [-8.308, 4.557, 3.116], [-10.385, 2.96, 3.116], [-4.154, 4.557, 3.116], [-6.231, 2.96, 3.116], [-12.462, 4.557, 3.116], [-2.077, 2.96, 3.116], [-8.308, 0.0, 5.193], [-10.385, 1.363, 5.193], [-4.154, 0.0, 5.193], [-6.231, 1.363, 5.193], [-12.462, 0.0, 5.193], [-2.077, 1.363, 5.193], [-4.16, 4.506, 7.224], [-8.368, 4.56, 7.248], [-12.426, 4.55, 7.267], [-6.292, 2.985, 7.234], [-2.039, 2.968, 7.273], [-10.393, 2.892, 7.364], [-4.126, 5.941, 9.206], [-8.451, 5.924, 9.297], [-6.289, 1.268, 9.224], [-12.316, 5.876, 9.343], [-2.01, 1.286, 9.31], [-10.381, 1.477, 9.64], [-6.313, 2.993, 11.133], [-8.869, 4.309, 11.183], [-4.345, 4.865, 11.367], [-11.625, 4.568, 11.461], [-2.497, 2.408, 11.601], [-10.349, 1.914, 12.49], [-2.133, 5.086, 12.972], [-0.36, 3.028, 13.213], [-8.023, 4.832, 13.326], [-5.791, 5.837, 13.417], [-4.276, 1.878, 13.458], [-12.027, 5.948, 13.46], [-6.473, 2.912, 13.748], [-9.009, 3.013, 14.823], [-11.261, 4.078, 14.828], [-1.072, 1.309, 14.827], [-9.527, 5.958, 14.932], [-7.306, 1.037, 14.933], [-4.939, 4.194, 15.024], [-2.71, 3.107, 15.119], [-3.442, 6.126, 15.14], [-5.876, 6.068, 16.74], [-12.049, 6.096, 16.474], [-4.183, 2.011, 16.721], [-10.393, 1.99, 16.527], [-1.866, 4.979, 16.617], [-8.166, 4.898, 16.637], [-6.441, 3.111, 16.67], [-0.245, 3.144, 16.647], [-7.317, 1.178, 18.342], [-0.992, 1.168, 18.277], [-2.71, 2.978, 18.39], [-8.936, 2.987, 18.257], [-3.347, 5.94, 18.288], [-9.626, 5.956, 18.296], [-5.04, 4.125, 18.386], [-11.25, 4.146, 18.279], [-5.808, 6.102, 19.998], [-12.056, 6.148, 20.03], [-4.171, 1.977, 20.049], [-10.365, 2.038, 20.01], [-1.94, 4.984, 20.039], [-8.147, 4.968, 20.005], [-6.511, 3.158, 20.112], [-0.237, 3.176, 19.959], [-7.284, 1.222, 21.675], [-1.098, 1.154, 21.733], [-2.732, 3.006, 21.671], [-8.961, 3.058, 21.791], [-3.374, 5.952, 21.801], [-9.561, 6.03, 21.647], [-5.016, 4.138, 21.772], [-11.232, 4.194, 21.61]]}, "structure_relaxed_in_r2scan": {"lattice_angstrom": [[0.0, 5.92, 0.0], [-12.462, 0.0, 0.0], [5.589, 1.661, 38.411]], "species": ["Pt", "Pt", "Si", "Pt", "Si", "Si", "Si", "Pt", "Pt", "Pt", "Pt", "Si", "Si", "Pt", "Si", "As", "Ga", "Ga", "As", "As", "Ga", "In", "As", "As", "As", "In", "In", "Ga", "Ga", "Ga", "As", "As", "As", "As", "In", "As", "In", "As", "In", "Ga", "As", "Ga", "As", "Ga", "As", "As", "In", "As", "In", "As", "In", "Ga", "As", "Ga", "As", "Ga", "As", "As", "In", "As", "In", "As", "In", "Ga", "As", "Ga", "As", "Ga", "As", "As", "As", "As", "In", "In", "In", "Ga", "Ga", "As", "Ga", "As", "As", "In", "As", "As", "As", "In", "In", "In", "Pt", "Si", "Pt", "Si", "Pt", "Pt", "Pt", "Si", "Si", "Pt", "Si", "Si", "Pt", "Pt", "Pt", "Pt", "Si", "Si", "Si", "Si", "Pt", "Pt", "Si", "Si", "Pt", "Pt", "Pt", "Pt", "Si", "Si", "Pt", "Pt", "Si", "Si", "Si", "Si", "Pt", "Pt", "Si", "Si", "Pt", "Pt", "Pt", "Pt", "Si", "Si"], "cartesian_positions_angstrom": [[-5.797, 1.372, -15.283], [-5.192, 4.22, -15.202], [-3.657, 0.272, -15.053], [-11.54, 4.479, -15.038], [-1.219, 3.352, -14.992], [-9.652, 0.386, -14.927], [-7.399, 3.274, -14.87], [-11.9, 1.496, -14.857], [-2.097, 1.535, -13.716], [-9.074, 4.378, -13.638], [-2.875, 4.497, -13.583], [-4.357, 2.573, -13.496], [-0.586, 5.487, -13.404], [-8.05, 1.36, -13.404], [-10.292, 2.411, -13.296], [-5.866, 1.448, -12.001], [-3.952, 5.649, -11.558], [-8.785, 5.595, -11.552], [-2.118, 1.358, -11.217], [-10.578, 1.38, -11.193], [-0.102, 5.889, -11.118], [-6.158, 2.819, -9.653], [-8.188, 4.554, -9.405], [-4.228, 4.568, -9.332], [-12.427, 4.522, -9.144], [-2.117, 3.078, -9.285], [-10.298, 3.035, -9.211], [-8.25, 5.906, -7.281], [-4.206, 5.93, -7.264], [-0.01, 5.976, -7.201], [-6.239, 1.419, -7.367], [-2.11, 1.365, -7.281], [-10.342, 1.333, -7.238], [-8.308, 4.557, -5.193], [-10.385, 2.96, -5.193], [-4.154, 4.557, -5.193], [-6.231, 2.96, -5.193], [-12.462, 4.557, -5.193], [-2.077, 2.96, -5.193], [-8.308, 0.0, -3.116], [-10.385, 1.363, -3.116], [-4.154, 0.0, -3.116], [-6.231, 1.363, -3.116], [-12.462, 0.0, -3.116], [-2.077, 1.363, -3.116], [-8.308, 4.557, -1.038], [-10.385, 2.96, -1.038], [-4.154, 4.557, -1.038], [-6.231, 2.96, -1.038], [-12.462, 4.557, -1.038], [-2.077, 2.96, -1.038], [-8.308, 0.0, 1.038], [-10.385, 1.363, 1.038], [-4.154, 0.0, 1.038], [-6.231, 1.363, 1.038], [-12.462, 0.0, 1.038], [-2.077, 1.363, 1.038], [-8.308, 4.557, 3.116], [-10.385, 2.96, 3.116], [-4.154, 4.557, 3.116], [-6.231, 2.96, 3.116], [-12.462, 4.557, 3.116], [-2.077, 2.96, 3.116], [-8.308, 0.0, 5.193], [-10.385, 1.363, 5.193], [-4.154, 0.0, 5.193], [-6.231, 1.363, 5.193], [-12.462, 0.0, 5.193], [-2.077, 1.363, 5.193], [-4.176, 4.508, 7.222], [-8.371, 4.555, 7.24], [-12.442, 4.575, 7.276], [-6.298, 2.968, 7.254], [-2.048, 2.989, 7.262], [-10.409, 2.909, 7.351], [-4.165, 5.941, 9.215], [-8.512, 5.903, 9.304], [-6.33, 1.234, 9.228], [-12.401, 5.91, 9.375], [-2.078, 1.332, 9.294], [-10.441, 1.472, 9.579], [-6.326, 3.015, 11.085], [-8.8, 4.221, 11.182], [-4.386, 4.878, 11.398], [-11.75, 4.594, 11.444], [-2.523, 2.44, 11.608], [-10.358, 1.964, 12.451], [-2.097, 5.109, 12.941], [-0.35, 3.01, 13.176], [-8.012, 4.801, 13.319], [-5.83, 5.857, 13.475], [-4.244, 1.857, 13.46], [-11.996, 5.956, 13.485], [-6.413, 2.904, 13.749], [-8.98, 3.026, 14.871], [-11.272, 4.04, 14.801], [-1.033, 1.335, 14.828], [-9.509, 5.919, 14.935], [-7.362, 1.077, 14.916], [-4.89, 4.194, 15.03], [-2.674, 3.12, 15.124], [-3.391, 6.131, 15.139], [-5.884, 6.09, 16.666], [-12.036, 6.098, 16.463], [-4.126, 2.021, 16.731], [-10.39, 2.0, 16.53], [-1.808, 4.978, 16.586], [-8.148, 4.874, 16.636], [-6.379, 3.121, 16.714], [-0.228, 3.119, 16.675], [-7.276, 1.174, 18.323], [-0.964, 1.188, 18.267], [-2.723, 2.964, 18.463], [-8.915, 2.97, 18.275], [-3.292, 5.924, 18.232], [-9.586, 5.938, 18.297], [-5.01, 4.157, 18.399], [-11.222, 4.174, 18.263], [-5.808, 6.102, 19.995], [-12.098, 6.157, 20.051], [-4.169, 1.948, 20.083], [-10.348, 2.003, 20.005], [-1.95, 4.981, 20.046], [-8.149, 4.942, 20.005], [-6.48, 3.157, 20.092], [-0.175, 3.2, 19.929], [-7.283, 1.206, 21.672], [-1.112, 1.157, 21.76], [-2.705, 3.034, 21.652], [-8.942, 3.04, 21.782], [-3.382, 5.976, 21.814], [-9.545, 6.004, 21.655], [-5.005, 4.138, 21.769], [-11.227, 4.184, 21.612]]}}, {"contact_face": "(010)", "contact_strains_percent": [3.0, -4.6], "area_angstrom2": 98.4, "formula": "As47Ga25In24Pt42Si35", "electron_barrier_eV": -0.02, "hole_barrier_eV": 0.54, "interface_energy_J_per_m2": 0.94, "rough_electron_barriers_at_the_semiconductors_upper_and_lower_faces_from_the_field_in_its_middle_eV": [-0.12, 0.07], "k_mesh": [4, 2, 1], "largest_force_eV_per_angstrom": 0.09, "relaxation_settled": true, "thickest_mixed_layer_angstrom": 0.2, "contact_atoms": 77, "contact_atoms_over_3.6_angstrom_from_the_semiconductors": 41, "structure_from_the_learned_potential": {"lattice_angstrom": [[-8.308, 0.0, 0.0], [-4.154, -11.84, 0.0], [-5.353, -3.467, 36.872]], "species": ["Pt", "Pt", "Pt", "Si", "Pt", "Si", "Si", "Pt", "Si", "Pt", "Si", "Si", "Pt", "Pt", "Pt", "Si", "Si", "Pt", "Pt", "Pt", "Ga", "In", "Ga", "As", "Ga", "As", "Ga", "As", "As", "Ga", "As", "As", "In", "In", "As", "In", "In", "As", "Ga", "Ga", "Ga", "Ga", "As", "As", "As", "As", "As", "In", "As", "In", "As", "In", "As", "In", "Ga", "As", "Ga", "As", "Ga", "As", "Ga", "As", "As", "In", "As", "In", "As", "In", "As", "In", "Ga", "As", "Ga", "As", "Ga", "As", "Ga", "As", "As", "In", "As", "In", "As", "In", "As", "In", "Ga", "As", "Ga", "As", "Ga", "As", "Ga", "As", "As", "As", "As", "As", "In", "In", "In", "In", "Ga", "Ga", "Ga", "Ga", "As", "As", "As", "As", "As", "As", "As", "Pt", "In", "In", "In", "Pt", "Si", "Si", "Si", "Pt", "Pt", "Pt", "Pt", "Si", "Si", "Pt", "Pt", "Si", "Si", "Si", "Pt", "Si", "Pt", "Pt", "Pt", "Pt", "Pt", "Pt", "Si", "Si", "Si", "Si", "Si", "Si", "Pt", "Pt", "Pt", "Pt", "Pt", "Pt", "Si", "Si", "Si", "Si", "Si", "Si", "Pt", "Pt", "Pt", "Pt", "Pt", "Pt", "Si", "Si", "Si", "Si", "Si", "Si", "Pt", "Pt", "Pt"], "cartesian_positions_angstrom": [[-7.414, -5.946, -15.41], [-4.839, -7.419, -15.317], [-3.242, -2.175, -15.268], [-2.427, 0.138, -15.19], [-9.035, -11.464, -15.171], [-7.086, -8.318, -15.166], [-3.065, -4.597, -15.172], [-9.053, -3.698, -15.128], [-7.211, -0.486, -14.995], [-11.543, -9.888, -15.033], [-10.638, -7.538, -15.066], [-6.462, -3.831, -14.884], [-8.76, -7.722, -13.575], [-0.801, 0.174, -13.429], [-7.207, -10.017, -13.492], [-9.707, -9.84, -13.391], [-1.613, -2.121, -13.432], [-7.503, -2.15, -13.294], [-4.678, -4.475, -13.34], [-2.134, -5.712, -13.231], [-4.902, -8.936, -13.199], [-4.846, -1.574, -13.023], [-4.126, -6.748, -12.099], [-2.628, -3.661, -11.893], [-8.414, -5.983, -11.727], [-6.717, -4.108, -11.836], [-7.832, -0.423, -11.325], [-6.161, -10.759, -11.28], [-10.231, -10.547, -11.2], [-4.098, -0.142, -10.975], [-4.155, -7.124, -9.532], [-8.271, -7.173, -9.472], [-6.253, -3.128, -9.39], [-6.172, -8.785, -9.444], [-8.28, -1.465, -9.191], [-2.091, -2.995, -9.342], [-10.393, -8.7, -9.332], [-4.206, -1.508, -9.019], [-4.137, -5.947, -7.302], [-8.274, -5.959, -7.289], [-8.325, 0.046, -7.233], [-4.177, 0.07, -7.172], [-6.244, -10.418, -7.329], [-10.406, -10.414, -7.307], [-2.043, -4.61, -7.291], [-6.212, -4.615, -7.254], [-8.308, -7.283, -5.193], [-10.385, -8.88, -5.193], [-4.154, -7.283, -5.193], [-6.231, -8.88, -5.193], [-4.154, -1.363, -5.193], [-6.231, -2.96, -5.193], [-8.308, -1.363, -5.193], [-2.077, -2.96, -5.193], [-8.308, -5.92, -3.116], [-10.385, -10.478, -3.116], [-4.154, -5.92, -3.116], [-6.231, -10.478, -3.116], [-4.154, 0.0, -3.116], [-6.231, -4.557, -3.116], [-8.308, 0.0, -3.116], [-2.077, -4.557, -3.116], [-8.308, -7.283, -1.038], [-10.385, -8.88, -1.038], [-4.154, -7.283, -1.038], [-6.231, -8.88, -1.038], [-4.154, -1.363, -1.038], [-6.231, -2.96, -1.038], [-8.308, -1.363, -1.038], [-2.077, -2.96, -1.038], [-8.308, -5.92, 1.038], [-10.385, -10.478, 1.038], [-4.154, -5.92, 1.038], [-6.231, -10.478, 1.038], [-4.154, 0.0, 1.038], [-6.231, -4.557, 1.038], [-8.308, 0.0, 1.038], [-2.077, -4.557, 1.038], [-8.308, -7.283, 3.116], [-10.385, -8.88, 3.116], [-4.154, -7.283, 3.116], [-6.231, -8.88, 3.116], [-4.154, -1.363, 3.116], [-6.231, -2.96, 3.116], [-8.308, -1.363, 3.116], [-2.077, -2.96, 3.116], [-8.308, -5.92, 5.193], [-10.385, -10.478, 5.193], [-4.154, -5.92, 5.193], [-6.231, -10.478, 5.193], [-4.154, 0.0, 5.193], [-6.231, -4.557, 5.193], [-8.308, 0.0, 5.193], [-2.077, -4.557, 5.193], [-8.282, -1.425, 7.2], [-4.193, -7.336, 7.195], [-8.281, -7.382, 7.213], [-4.189, -1.359, 7.203], [-2.106, -2.911, 7.254], [-6.198, -3.026, 7.338], [-10.414, -8.908, 7.336], [-6.224, -9.028, 7.442], [-0.09, 0.179, 8.974], [-4.089, -5.809, 9.082], [-8.2, -5.876, 9.107], [-4.223, -0.048, 9.256], [-1.973, -4.522, 9.327], [-10.475, -10.509, 9.516], [-6.179, -4.492, 9.533], [-6.27, -10.62, 9.802], [-3.805, -7.255, 11.026], [-4.453, -1.729, 11.064], [-8.163, -7.072, 11.287], [-6.285, -3.48, 11.886], [-5.862, -8.433, 12.122], [-2.164, -4.332, 11.957], [-11.061, -9.65, 12.043], [-5.846, -11.102, 12.49], [-6.931, -5.545, 12.721], [-2.694, -1.38, 12.674], [-6.068, -1.08, 12.685], [-10.209, -6.96, 12.749], [-8.396, -1.636, 12.683], [-8.371, -9.356, 12.732], [-4.476, -5.541, 12.834], [-7.567, -3.323, 14.12], [-7.578, -11.093, 14.192], [-10.125, -11.028, 14.249], [-1.894, -3.063, 14.333], [-0.078, 0.018, 14.358], [-3.574, -7.18, 14.477], [-4.244, -3.946, 14.512], [-4.442, -9.448, 14.447], [-8.456, -7.857, 14.494], [-8.604, -5.468, 14.571], [-6.093, -6.992, 14.615], [-4.371, -1.536, 14.544], [-8.675, -9.501, 16.235], [-4.433, -5.493, 16.399], [-8.582, -1.556, 16.242], [-2.098, -4.597, 16.197], [-6.25, -0.666, 16.129], [-6.281, -8.66, 16.255], [-6.914, -5.317, 16.314], [-2.708, -1.492, 16.319], [-11.114, -9.312, 16.185], [-10.215, -6.999, 16.32], [-6.082, -3.062, 16.081], [-6.088, -11.015, 16.164], [-1.786, -3.136, 18.089], [-10.168, -11.054, 18.034], [-6.002, -7.082, 18.113], [-8.37, -7.925, 18.025], [-4.133, -4.01, 18.205], [-8.342, -0.066, 18.077], [-3.552, -7.255, 18.088], [-7.618, -3.248, 18.04], [-7.69, -11.224, 18.014], [-8.519, -5.549, 18.128], [-4.427, -1.674, 18.08], [-4.456, -9.548, 18.005], [-8.597, -9.489, 19.786], [-4.439, -5.559, 20.017], [-8.574, -1.57, 19.925], [-2.103, -4.696, 19.942], [-6.205, -0.733, 19.902], [-6.244, -8.667, 19.89], [-6.881, -5.416, 19.912], [-2.815, -1.464, 19.938], [-11.093, -9.339, 19.793], [-10.256, -7.076, 19.876], [-6.032, -3.113, 19.93], [-6.09, -11.065, 19.842]]}, "structure_relaxed_in_r2scan": {"lattice_angstrom": [[-8.308, 0.0, 0.0], [-4.154, -11.84, 0.0], [-5.347, -3.435, 36.87]], "species": ["Pt", "Pt", "Pt", "Si", "Pt", "Si", "Si", "Pt", "Si", "Pt", "Si", "Si", "Pt", "Pt", "Pt", "Si", "Si", "Pt", "Pt", "Pt", "Ga", "In", "Ga", "As", "Ga", "As", "Ga", "As", "As", "Ga", "As", "As", "In", "In", "As", "In", "In", "As", "Ga", "Ga", "Ga", "Ga", "As", "As", "As", "As", "As", "In", "As", "In", "As", "In", "As", "In", "Ga", "As", "Ga", "As", "Ga", "As", "Ga", "As", "As", "In", "As", "In", "As", "In", "As", "In", "Ga", "As", "Ga", "As", "Ga", "As", "Ga", "As", "As", "In", "As", "In", "As", "In", "As", "In", "Ga", "As", "Ga", "As", "Ga", "As", "Ga", "As", "As", "As", "As", "As", "In", "In", "In", "In", "Ga", "Ga", "Ga", "Ga", "As", "As", "As", "As", "As", "As", "As", "Pt", "In", "In", "In", "Pt", "Si", "Si", "Si", "Pt", "Pt", "Pt", "Pt", "Si", "Si", "Pt", "Pt", "Si", "Si", "Si", "Pt", "Si", "Pt", "Pt", "Pt", "Pt", "Pt", "Pt", "Si", "Si", "Si", "Si", "Si", "Si", "Pt", "Pt", "Pt", "Pt", "Pt", "Pt", "Si", "Si", "Si", "Si", "Si", "Si", "Pt", "Pt", "Pt", "Pt", "Pt", "Pt", "Si", "Si", "Si", "Si", "Si", "Si", "Pt", "Pt", "Pt"], "cartesian_positions_angstrom": [[-7.418, -5.962, -15.411], [-4.847, -7.508, -15.372], [-3.267, -2.19, -15.305], [-2.432, 0.101, -15.192], [-9.055, -11.514, -15.179], [-7.109, -8.322, -15.163], [-3.048, -4.601, -15.143], [-9.044, -3.703, -15.158], [-7.226, -0.508, -14.98], [-11.516, -9.917, -15.028], [-10.653, -7.53, -15.034], [-6.444, -3.878, -14.859], [-8.762, -7.745, -13.547], [-0.822, 0.152, -13.417], [-7.233, -10.068, -13.535], [-9.685, -9.882, -13.377], [-1.609, -2.149, -13.433], [-7.498, -2.192, -13.305], [-4.646, -4.426, -13.295], [-2.14, -5.744, -13.234], [-4.884, -8.979, -13.213], [-4.825, -1.59, -13.028], [-4.123, -6.775, -12.132], [-2.572, -3.664, -11.882], [-8.399, -5.995, -11.739], [-6.681, -4.1, -11.817], [-7.787, -0.464, -11.364], [-6.171, -10.707, -11.318], [-10.243, -10.542, -11.184], [-4.105, -0.144, -11.017], [-4.171, -7.097, -9.529], [-8.278, -7.17, -9.459], [-6.256, -3.109, -9.378], [-6.175, -8.78, -9.451], [-8.29, -1.441, -9.203], [-2.102, -2.971, -9.33], [-10.409, -8.683, -9.338], [-4.213, -1.482, -9.019], [-4.141, -5.937, -7.3], [-8.28, -5.96, -7.291], [-8.32, 0.052, -7.239], [-4.177, 0.078, -7.178], [-6.241, -10.413, -7.331], [-10.41, -10.402, -7.31], [-2.05, -4.599, -7.285], [-6.221, -4.606, -7.247], [-8.308, -7.283, -5.193], [-10.385, -8.88, -5.193], [-4.154, -7.283, -5.193], [-6.231, -8.88, -5.193], [-4.154, -1.363, -5.193], [-6.231, -2.96, -5.193], [-8.308, -1.363, -5.193], [-2.077, -2.96, -5.193], [-8.308, -5.92, -3.116], [-10.385, -10.478, -3.116], [-4.154, -5.92, -3.116], [-6.231, -10.478, -3.116], [-4.154, 0.0, -3.116], [-6.231, -4.557, -3.116], [-8.308, 0.0, -3.116], [-2.077, -4.557, -3.116], [-8.308, -7.283, -1.038], [-10.385, -8.88, -1.038], [-4.154, -7.283, -1.038], [-6.231, -8.88, -1.038], [-4.154, -1.363, -1.038], [-6.231, -2.96, -1.038], [-8.308, -1.363, -1.038], [-2.077, -2.96, -1.038], [-8.308, -5.92, 1.038], [-10.385, -10.478, 1.038], [-4.154, -5.92, 1.038], [-6.231, -10.478, 1.038], [-4.154, 0.0, 1.038], [-6.231, -4.557, 1.038], [-8.308, 0.0, 1.038], [-2.077, -4.557, 1.038], [-8.308, -7.283, 3.116], [-10.385, -8.88, 3.116], [-4.154, -7.283, 3.116], [-6.231, -8.88, 3.116], [-4.154, -1.363, 3.116], [-6.231, -2.96, 3.116], [-8.308, -1.363, 3.116], [-2.077, -2.96, 3.116], [-8.308, -5.92, 5.193], [-10.385, -10.478, 5.193], [-4.154, -5.92, 5.193], [-6.231, -10.478, 5.193], [-4.154, 0.0, 5.193], [-6.231, -4.557, 5.193], [-8.308, 0.0, 5.193], [-2.077, -4.557, 5.193], [-8.286, -1.416, 7.198], [-4.207, -7.333, 7.19], [-8.276, -7.38, 7.202], [-4.206, -1.342, 7.208], [-2.119, -2.887, 7.245], [-6.209, -3.023, 7.35], [-10.418, -8.898, 7.337], [-6.228, -9.031, 7.445], [-0.09, 0.197, 8.99], [-4.117, -5.806, 9.086], [-8.222, -5.865, 9.096], [-4.23, -0.039, 9.288], [-2.001, -4.526, 9.272], [-10.465, -10.486, 9.51], [-6.211, -4.471, 9.536], [-6.282, -10.572, 9.75], [-3.821, -7.283, 11.021], [-4.413, -1.753, 11.066], [-8.196, -7.043, 11.275], [-6.261, -3.491, 11.938], [-5.883, -8.466, 12.132], [-2.241, -4.337, 11.889], [-11.085, -9.677, 12.072], [-5.788, -11.114, 12.548], [-6.944, -5.558, 12.73], [-2.674, -1.375, 12.679], [-6.025, -1.052, 12.667], [-10.213, -6.984, 12.76], [-8.334, -1.611, 12.658], [-8.376, -9.404, 12.736], [-4.492, -5.547, 12.822], [-7.588, -3.324, 14.126], [-7.573, -11.127, 14.185], [-10.13, -11.05, 14.308], [-1.851, -3.097, 14.256], [-0.068, 0.043, 14.351], [-3.575, -7.177, 14.474], [-4.242, -3.907, 14.448], [-4.437, -9.433, 14.536], [-8.478, -7.894, 14.473], [-8.576, -5.504, 14.611], [-6.115, -7.038, 14.602], [-4.36, -1.534, 14.581], [-8.633, -9.489, 16.257], [-4.403, -5.468, 16.338], [-8.569, -1.541, 16.204], [-2.081, -4.607, 16.14], [-6.221, -0.699, 16.158], [-6.244, -8.698, 16.253], [-6.895, -5.362, 16.315], [-2.703, -1.516, 16.332], [-11.057, -9.338, 16.19], [-10.231, -7.008, 16.344], [-6.087, -3.107, 16.108], [-6.115, -11.058, 16.182], [-1.786, -3.165, 18.022], [-10.181, -11.066, 18.055], [-5.994, -7.105, 18.078], [-8.394, -7.917, 18.032], [-4.153, -3.997, 18.182], [-8.375, -0.073, 18.064], [-3.564, -7.234, 18.092], [-7.639, -3.255, 18.034], [-7.71, -11.2, 18.04], [-8.486, -5.552, 18.155], [-4.422, -1.657, 18.104], [-4.42, -9.551, 17.983], [-8.59, -9.45, 19.814], [-4.408, -5.509, 19.994], [-8.597, -1.557, 19.915], [-2.07, -4.696, 19.912], [-6.213, -0.782, 19.9], [-6.235, -8.659, 19.893], [-6.848, -5.46, 19.93], [-2.808, -1.461, 19.961], [-11.093, -9.354, 19.816], [-10.289, -7.095, 19.885], [-6.05, -3.145, 19.892], [-6.106, -11.05, 19.85]]}}], "notes_on_the_results": {"notes": ["at electron barriers under 0.17 eV the Fermi level is inside r²SCAN's own conduction band, whose electrons may hold the barrier up", "the search could add or remove atoms at the chemical potentials given, as if from a reservoir, and the interface energy includes what that gained; had the two crystals been their only source, with pure elements left over or the alloy's proportions shifted, the same cells would give 1.12 J/m², or less if those elements reacted in turn", "the calculated gap is 0.2 to 0.4 eV narrower than the measured one"]}, "run_times": ["structure search with the learned potential PET-MAD, 4 runs (134 to 188 atoms): 418 to 1,090 s each on 16 vCPUs (AMD EPYC, Intel Xeon).", "r²SCAN relaxation in our DFT code, 4 runs (134 to 188 atoms): 114 to 379 s each on 16 vCPUs (AMD EPYC).", "r²SCAN single point in our DFT code (188 atoms): 764 s on 60 vCPUs (Intel Xeon).", "r²SCAN single point in our DFT code, 2 runs (134 to 146 atoms): 183 to 304 s each on 16 vCPUs (AMD EPYC, Intel Xeon).", "r²SCAN single point in our DFT code (173 atoms): 227 s on 60 vCPUs (Intel Xeon)."]}